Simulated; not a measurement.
{"formula": "Li2MgBr4", "space_group": "Cmmm", "property": "surface energy and band edges", "of": {"face": "(0 1 0)", "terminations": ["Br, with 2 Li at 0.09 Å beneath it as cut", "MgBr2, with Br at 2.67 Å beneath it as cut"]}, "method": {"name": "r²SCAN on a slab, with HSE06 for the band edges that are marked so", "program": "our DFT code", "known_error": "In our tests on ten faces, ionisation energies were on average 0.4 eV off in HSE06 and 0.8 in r²SCAN, and up to 1.1 and 1.7 too low (MgO), and seven faces' affinities 0.3 and 0.4 eV off on average, and up to 0.9 and 1.2; the surface energy is untested."}, "notes": ["The band edges are the crystal's own, and leave out the face's states in the gap, which either side may hold.", "The cut breaks 6.6 Li–Br (2.76 Å) and 3.3 Mg–Br (2.67 Å) bonds per nm², for the two new faces together.", "The slab's two sides differ, so its energy and stress are their means, and any pair of numbers is in the order of the terminations.", "The slab is bare and stoichiometric. A learned potential (PET-OMat) chose its cut and starting positions, from which r²SCAN relaxed it, with its middle held. A reconstruction may have been missed.", "The remaining notes are on the crystal's structure and ground state.", "The gap of a halide in r²SCAN is typically 25 to 35% too narrow, by our tests."], "caution": "The crystal's structure or ground state is in some doubt; see the notes after the results.", "structure": {"cell": {"a": 7.791, "b": 11.025, "c": 3.864}, "sites": [["Li", "4e", 0.25, 0.25, 0], ["Mg", "2c", 0.5, 0, 0.5], ["Br", "4g", 0.2615, 0, 0], ["Br", "4j", 0, 0.2579, 0.5]], "relaxed_in": "r²SCAN", "starting_structure": "a calculated one from the Materials Project", "slab": {"atoms": 28, "thickness_A": 22.1, "surface_cell": {"a": 3.86, "b": 7.79, "gamma": 90.0}}}, "values": {"mean_surface_energy_J_per_m2": 0.18, "ionisation_energy_eV": [7.26, 7.16], "electron_affinity_eV": [1.85, 1.75], "ionisation_energy_hse06_eV": [7.71, 7.6], "electron_affinity_hse06_eV": [1.91, 1.8], "filled_surface_states_above_valence_top_eV": 0.18, "empty_surface_states_below_conduction_bottom_eV": 0.12, "mean_tensile_surface_stress_averaged_over_directions_N_per_m": 0.4, "outer_atoms_move_out_from_slab_middle_A": [{"Br": 0.23}, {"Br": 0.04, "Mg": -0.26}]}, "ground_state": {"method": "r²SCAN", "program": "our DFT code", "energy_above_hull_meV_per_atom": 2, "magnetic_order": "none"}, "repeats": [{"of": "a slab", "report": ["VASP repeated this slab, with its atoms where our DFT code left them. Its figures, with our DFT code's in brackets, are: surface energy 0.18 J/m² (0.18 J/m²); surface stress 0.4 N/m (0.4 N/m); ionisation energy 7.27 and 7.16 eV (7.26 and 7.16 eV); electron affinity 1.88 and 1.78 eV (1.85 and 1.75 eV); ionisation energy in HSE06 7.73 and 7.61 eV (7.71 and 7.60 eV); electron affinity in HSE06 1.94 and 1.82 eV (1.91 and 1.80 eV).", "Its runs were for 2 slabs together."]}], "notes_on_the_results": {"notes": ["Another cut of this face gives 0.17 J/m².", "The remaining notes are on the crystal's structure and ground state.", "Learned potentials relaxed some other structures of this formula and put them higher, and DFT didn't calculate them, so one may still be lower."]}, "run_times": {"this_property": ["The learned potential PET-OMat, first guess at the structure, which DFT may not use (7 atoms): 13 s on 4 vCPUs (Intel Xeon).", "The learned potential PET-OMat, screening and relaxations of candidate slabs, 3 runs (at most 128 atoms): from 48 s (1 face) to 6.6 min (13 faces) on 16 vCPUs, summing to 8.6 min.", "Our DFT code, r²SCAN relaxation in a fixed cell, 8 runs (cell with vacuum): from 15 s (28 atoms, 15 k-points, 4 steps) to 56 s (42 atoms, 10 k-points, 4 steps) on 16 vCPUs (Intel Xeon), summing to 3.7 min.", "Our DFT code, r²SCAN single point, 13 runs: from 6 s (7 atoms, 90 k-points) to 49 s (28 atoms, 18 k-points, cell with vacuum) on 4 vCPUs (Intel Xeon), summing to 6.1 min.", "Our DFT code, r²SCAN single point, 4 runs (cell with vacuum): from 20 s to 41 s (both of those: 42 atoms, 9 k-points) on 16 vCPUs (Intel Xeon), summing to 1.9 min.", "Our DFT code, r²SCAN single point with band energies, 4 runs (cell with vacuum): from 39 s (42 atoms, 9 k-points, bands at 16 k-points) to 98 s (56 atoms, 12 k-points, bands at 21 k-points) on 16 vCPUs (Intel Xeon), summing to 3.9 min.", "Our DFT code, r²SCAN single point with band energies, 2 runs (7 atoms, bands at 1 k-point): 5 s (45 k-points) and 5 s (54 k-points) on 4 vCPUs (Intel Xeon).", "Our DFT code, HSE06 single point with band energies (7 atoms, 45 k-points, bands at 1 k-point): 13 s on 16 vCPUs (Intel Xeon).", "Our DFT code, HSE06 single point, 4 runs (cell with vacuum): from 37 s (21 atoms, 8 k-points) to 75 s (42 atoms, 4 k-points) on 16 vCPUs (Intel Xeon), summing to 3.3 min.", "Together these used 6.2 vCPU-hours.", "These runs were for 4 cuts of its faces together."]}}